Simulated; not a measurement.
{"formula": "KRaBP2O8", "space_group": "Cc", "property": "relaxed structure and formation energy", "method": {"name": "r²SCAN", "program": "dft", "known_error": "On oxides and halides in our tests, it missed measured formation enthalpies by 0.07 eV per atom and volumes by 1% on average."}, "notes": ["A learned potential took the relaxation's first steps, and DFT finished it. No distortion of lower symmetry was looked for, except any that an order of spins or orbitals brings, so the crystal may be unstable against one.", "The values with spin–orbit coupling rest on a further run, with no atom moved. All the others leave it out.", "The hull is built from a list of measured and predicted phases of these elements, in the same method. Most of those were relaxed by a learned potential and then loosely by DFT, which in a few left the potential's cell as it was.", "A label such as P1 counts that element's sites, in the structure's order.", "Our list of phases has no other structure of this formula, so none was compared.", "Nearly all the compounds of Ra from which the hull is built are copies of like elements' compounds, so a missing competing phase is likelier than usual.", "Radium has no stable isotope, so this crystal is radioactive.", "The gap in r²SCAN is typically 20 to 30% too narrow, by our tests."], "structure": {"cell": {"a": 10.291, "b": 10.283, "c": 8.811, "beta": 124.74}, "sites": [["K", "4a", 0, 0.072, 0], ["Ra", "4a", 0.116, 0.3131, 0.5022], ["B", "4a", 0.4279, 0.1299, 0.2509], ["P", "4a", 0.2485, 0.3225, 0.9981], ["P", "4a", 0.3558, 0.0714, 0.5025], ["O", "4a", 0.0681, 0.2879, 0.8554], ["O", "4a", 0.1805, 0.0579, 0.411], ["O", "4a", 0.2727, 0.4558, 0.0808], ["O", "4a", 0.2914, 0.2146, 0.1465], ["O", "4a", 0.3338, 0.3017, 0.9053], ["O", "4a", 0.4018, 0.0443, 0.3628], ["O", "4a", 0.4207, 0.2, 0.6024], ["O", "4a", 0.4546, 0.0446, 0.138]], "relaxed_in": "r²SCAN", "before_relaxation": {"source": "a guess, made by putting other elements into another crystal's structure, with its cell estimated from like compounds, by learned potentials and a fit to DFT's volumes", "space_group": "Cc", "cell": {"a": 10.252, "b": 10.245, "c": 8.819, "beta": 124.59}, "sites": [["K", "4a", 0, 0.0735, 0], ["Ra", "4a", 0.1145, 0.312, 0.4969], ["B", "4a", 0.425, 0.1312, 0.2485], ["P", "4a", 0.248, 0.3237, 0.9949], ["P", "4a", 0.3514, 0.0722, 0.4997], ["O", "4a", 0.067, 0.2888, 0.8544], ["O", "4a", 0.1754, 0.0606, 0.4081], ["O", "4a", 0.2736, 0.4593, 0.0739], ["O", "4a", 0.2901, 0.2185, 0.1463], ["O", "4a", 0.3327, 0.2996, 0.9013], ["O", "4a", 0.3968, 0.0457, 0.3594], ["O", "4a", 0.4187, 0.2003, 0.6025], ["O", "4a", 0.4489, 0.0452, 0.1334]]}}, "values": {"formation_energy_eV_per_atom": -2.728, "energy_above_hull_meV_per_atom": 0, "cohesive_energy_eV_per_atom": 5.65, "band_gap_eV": 5.87, "gap_is_direct": false, "least_direct_gap_eV": 5.91, "density_g_per_cm3": 4.04, "volume_Å3_per_atom": 14.73, "magnetic_order": "none", "formation_energy_with_spin_orbit_eV_per_atom": -2.727, "band_gap_with_spin_orbit_eV": 5.86, "least_direct_gap_with_spin_orbit_eV": 5.9, "dimensions_of_bonding": 3, "is_polar": true, "nearest_neighbours_Å": {"B–O": 1.45, "P–O": 1.5, "Ra–O": 2.73, "K–O": 2.74}, "neighbours": {"K": "8 O at 2.74 to 3.12 Å [1 more O at 3.39 Å]", "Ra": "8 O at 2.73 to 2.99 Å [1 more O at 3.43 Å]", "B": "4 O (1 at 1.45, 2 at 1.46 and 1 at 1.47 Å)", "P1 and P2": "4 O at 1.50 to 1.58 Å", "O1 and O4": "1 B at 1.45 to 1.46 Å, 1 P at 1.57 to 1.58 Å (B–O–P 131 to 132°) and 1 K at 2.84 to 2.90 Å", "O2 and O3": "1 P at 1.50 to 1.51 Å, 2 K at 2.74 to 3.06 Å and 1 Ra at 2.73 to 2.93 Å", "O5 and O7": "1 P at 1.52 Å, 2 Ra at 2.78 to 2.97 Å and 1 K at 2.80 to 3.12 Å", "O6 and O8": "1 B at 1.46 to 1.47 Å, 1 P at 1.58 Å (B–O–P 133°) and 1 Ra at 2.93 to 2.99 Å"}, "lowest_mixture_of_other_formulas": [{"formula": "RaBPO5", "space_group": "P3_221", "share_of_atoms": 0.615, "formation_energy_eV_per_atom": -2.868, "structure_is_by_analogy": true}, {"formula": "KPO3", "space_group": "P2_1/c", "share_of_atoms": 0.385, "formation_energy_eV_per_atom": -2.45, "structure_is_from": "the Materials Project"}], "energy_above_that_mixture_meV_per_atom": -21}, "notes_on_the_results": {"notes": ["Through its 8 O, Ra shares edges with 2 Ra and 2 P, and corners with 2 B and 4 P. Through its 4 O, B shares corners with 2 Ra and 4 P. Through its 4 O, P1 shares corners with 3 Ra and 2 B. Through its 4 O, P2 shares edges with 2 Ra, and corners with 1 Ra and 2 B. That count leaves out K.", "The formation energy is relative to bcc K, bcc Ra, α-rhombohedral B, black P (measured enthalpies usually start from red P or else from white P, which lies higher) and O₂ molecules.", "The relaxed crystal is itself among the listed phases, one built by analogy with a form of KBaBP₂O₈.", "No moments survive from a start with parallel spins.", "The band gap is indirect, from the zone-boundary point k = (0.5, 0.5, −0.5) to Γ. The least direct gap lies at Γ. Here k is in the reciprocal axes of the conventional cell."]}, "run_times": {"relaxation_and_ground_state": ["The learned potential PET-MAD, first guess at the structure, which DFT may not use (26 atoms): 20 s on 4 vCPUs (AMD EPYC).", "r²SCAN single point, 2 runs (26 atoms): 42 s (32 k-points, spin-polarised) and 54 s (5×5×5 k-mesh) on 16 vCPUs (Intel Xeon).", "r²SCAN single point (26 atoms, 16 k-points): 34 s on 4 vCPUs (Intel Xeon).", "r²SCAN relaxation (26 atoms, 32 k-points, 14 steps): 4.4 min on 16 vCPUs (Intel Xeon).", "r²SCAN single point with band energies, 2 runs (26 atoms, 32 k-points): 34 s (bands at 13 k-points) and 36 s (bands at 45 k-points) on 16 vCPUs (Intel Xeon).", "r²SCAN+SOC single point with band energies (26 atoms, 16 k-points, bands at 13 k-points): 2.0 min on 16 vCPUs (Intel Xeon).", "Together these used 2.5 vCPU-hours."]}}